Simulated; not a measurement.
{"formula": "Sc5HfSb6", "space_group": "C2/m", "property": "Mössbauer parameters", "of": {"nucleus": "121Sb"}, "method": {"name": "r²SCAN+rVV10", "program": "dft", "known_error": "In our tests its isomer shifts missed 16 measured ones by 0.5 mm/s on average, and its quadrupole couplings missed 83 measured ones of various elements, three of them Sb's, by 10% in the median."}, "notes": ["The parameters are for atoms at rest. Velocities are for the γ ray of 37.13 keV. The coupling is eQVzz, for the ground level's tabulated quadrupole moment Q of −543 mb (Stone, IAEA, INDC(NDS)-0833, 2021). A site's number counts its element's sites in the structure's order.", "The isomer shift is against InSb, from the density at the nucleus by a straight line that is fitted to the measured shifts of 16 sites. In our tests that line put InSb itself at +0.47 mm/s, and not at zero. How well it ranks similar crystals hasn't been tested.", "Spin–orbit coupling is left out, which can move the gradients at and beside Hf and Sb. In our tests it moved some heavy elements' by next to nothing, and Bi's in Bi₂Se₃ by over half.", "Where the asymmetry is near 1, the signs and Vzz's axis say little."], "caution": "Some of these results are doubtful; see the notes after them.", "values": {"sites": {"Sb1": {"isomer_shift_mm_per_s": 1.45, "quadrupole_coupling_mm_per_s": 0.23, "Vzz_1e21_V_per_m2": -0.52, "asymmetry": 0.88, "Vzz_axis": "at 89° to its shortest bond (to Hf)"}, "Sb2": {"isomer_shift_mm_per_s": 1.45, "quadrupole_coupling_mm_per_s": 0.13, "Vzz_1e21_V_per_m2": -0.29, "asymmetry": 0.71, "Vzz_axis": "at 64° to its shortest bond (to Hf)"}}, "mean_isomer_shift_mm_per_s": 1.45}, "structure": {"cell": {"a": 7.156, "b": 12.382, "c": 7.15, "beta": 109.51}, "sites": [["Sc", "2a", 0, 0, 0], ["Sc", "4g", 0, 0.3323, 0], ["Sc", "4h", 0, 0.1662, 0.5], ["Hf", "2d", 0, 0.5, 0.5], ["Sb", "4i", 0.2521, 0, 0.7497], ["Sb", "8j", 0.2486, 0.3342, 0.7487]], "relaxed_in": "r²SCAN+rVV10", "starting_structure": "a calculated one from the Alexandria database"}, "ground_state": {"method": "r²SCAN+rVV10", "program": "dft", "energy_above_hull_meV_per_atom": 11, "magnetic_order": "none"}, "notes_on_the_results": {"notes": ["At Sb2, a coarser mesh of k-points changes the quadrupole coupling by 0.01 mm/s.", "By Löwdin's projections, Sb1's valence shell holds 1.58 s and 4.04 p electrons, of which the p orbital along the axis of Vzz holds 1.35 electrons, and the two across it 1.34 each on average; Sb2's valence shell holds 1.58 s and 4.04 p electrons, of which the p orbital along the axis of Vzz holds 1.35 electrons, and the two across it 1.34 each on average. These counts move charge from anions to cations, so they compare only between sites with like neighbours, and to about 0.03 electron. In our tests an imbalance of under 0.2 electron followed the gradient poorly. In a few test crystals an s electron was worth about −19 mm/s of shift, and a p electron +1."]}, "run_times": {"this_property": ["r²SCAN+rVV10 single point with electric field gradients, 2 runs (12 atoms): 22 s (288 k-points) and 43 s (9×9×9 k-mesh) on 16 vCPUs (AMD EPYC).", "r²SCAN+rVV10 single point (12 atoms, 288 k-points): 27 s on 16 vCPUs (AMD EPYC).", "Together these used 25 vCPU-minutes."]}}